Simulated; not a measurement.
{"material": "CoGe", "structure_type": "space group C2/m", "space_group": "C2/m (12)", "method": "Plane-wave PAW DFT, on a perfect, fully ordered crystal. r²SCAN, PBEsol and RPBE each relaxed it at 0 K within its space group, and searched its primitive cell for a lower electronic or magnetic state. Each keeps its own lattice. The main method is r²SCAN, whose lattice and moments any further method takes, with no such search. Spin–orbit coupling is left out unless it's named. Each film or square line is a flawless single crystal at 295 K, with the bulk's bands, and with walls that are assumed to scatter every electron diffusely. Grain boundaries, liners, surface states and confinement are left out, so the narrowest widths only show that model's limit. It's solved in the relaxation-time approximation, in which each state takes the transport time of the nearest patch of the Fermi surface in the bulk's full Boltzmann solution for scattering by phonons. A mean is over 192 evenly spread orientations, as for long grains in series.", "lab_check": "This model passed its lab check on elemental metals' films. With diffuse faces the main method differed from 16 measured rises in resistivity of thin single-crystal films, of 6 elemental metals and nearly all from one laboratory, by 39% on average (12 too low), where our limit for passing is 50%, and gave about half of the one magnet's. It differed from 12 less certain values by a factor of 1.5 on average. An earlier study of this model missed a stricter limit on more films. Lines are unchecked. No compound has a firm check.", "conventional_cell_by_method": {"r²SCAN": {"a_A": 11.6072, "b_A": 3.7146, "c_A": 4.8719, "beta_deg": 99.38}, "PBEsol": {"a_A": 11.5224, "b_A": 3.7145, "c_A": 4.8635, "beta_deg": 99.68}, "RPBE": {"a_A": 11.8222, "b_A": 3.7894, "c_A": 4.9626, "beta_deg": 99.42}}, "primitive_cell_in_r²SCAN": {"vectors_A": [[5.8036, -1.8573, 0.0], [5.8036, 1.8573, 0.0], [-0.7943, 0.0, 4.8067]], "fractional_sites": [["Co", 0.0, 0.0, 0.0], ["Co", 0.0, 0.0, 0.5], ["Co", 0.1955, 0.1955, 0.3254], ["Co", 0.8045, 0.8045, 0.6746], ["Ge", 0.1838, 0.1838, 0.8181], ["Ge", 0.8162, 0.8162, 0.1819], ["Ge", 0.431, 0.431, 0.7194], ["Ge", 0.569, 0.569, 0.2806]]}, "largest_difference_from_a_fuller_solution_on_the_Cartesian_axes_at_5_to_20_nm_percent": {"r²SCAN": 2.2, "PBEsol": 2.5, "RPBE": 3.2}, "widths_nm": [2, 3, 4, 5, 7, 10, 15, 20, 30, 50], "mean_resistivity_uohm_cm": {"r²SCAN": {"bulk": 30.7, "film": [83.9, 67.8, 59.2, 53.8, 47.4, 42.4, 38.4, 36.3, 34.4, 32.8], "line": [141.0, 105.0, 86.8, 75.6, 62.8, 53.0, 45.4, 41.6, 37.8, 34.9]}, "PBEsol": {"bulk": 31.7, "film": [82.1, 67.0, 58.9, 53.8, 47.7, 42.9, 39.1, 37.1, 35.2, 33.7], "line": [135.0, 101.0, 84.5, 74.2, 62.2, 53.1, 45.8, 42.2, 38.6, 35.7]}, "RPBE": {"bulk": 35.3, "film": [90.7, 73.9, 64.9, 59.3, 52.6, 47.4, 43.2, 41.1, 39.0, 37.5], "line": [148.0, 112.0, 92.9, 81.5, 68.3, 58.3, 50.4, 46.5, 42.6, 39.6]}}, "least_and_most_of_the_orientations_tried_in_r²SCAN_uohm_cm": {"film": {"5 nm": [8.42, 115.0], "10 nm": [7.26, 82.9], "20 nm": [6.69, 65.7]}, "line": {"5 nm": [10.9, 145.0], "10 nm": [8.49, 95.9], "20 nm": [7.28, 71.8]}}, "by_top_face_in_r²SCAN_uohm_cm": {"(001), with the current along [010]": {"film": {"5 nm": 8.49, "10 nm": 7.29, "20 nm": 6.7}, "line": {"5 nm": 10.9, "10 nm": 8.49, "20 nm": 7.28}}, "(001), with the current at right angles to [010]": {"film": {"5 nm": 71.9, "10 nm": 60.3, "20 nm": 54.6}, "line": {"5 nm": 145.0, "10 nm": 95.9, "20 nm": 71.6}}, "(100), with the current along [010]": {"film": {"5 nm": 8.56, "10 nm": 7.37, "20 nm": 6.75}, "line": {"5 nm": 10.9, "10 nm": 8.5, "20 nm": 7.29}}, "(100), with the current at right angles to [010]": {"film": {"5 nm": 49.2, "10 nm": 42.9, "20 nm": 39.6}, "line": {"5 nm": 71.2, "10 nm": 55.4, "20 nm": 46.3}}, "(010), with the current along [001]": {"film": {"5 nm": 60.8, "10 nm": 50.2, "20 nm": 43.7}, "line": {"5 nm": 71.3, "10 nm": 55.4, "20 nm": 46.4}}, "(010), with the current at right angles to [001]": {"film": {"5 nm": 115.0, "10 nm": 82.9, "20 nm": 65.7}, "line": {"5 nm": 143.0, "10 nm": 95.0, "20 nm": 71.1}}, "(110), with the current along [001]": {"film": {"5 nm": 60.3, "10 nm": 49.8, "20 nm": 43.4}, "line": {"5 nm": 71.3, "10 nm": 55.5, "20 nm": 46.4}}, "(110), with the current at right angles to [001]": {"film": {"5 nm": 102.0, "10 nm": 74.4, "20 nm": 59.4}, "line": {"5 nm": 127.0, "10 nm": 85.3, "20 nm": 64.4}}, "(101), with the current along [010]": {"film": {"5 nm": 8.42, "10 nm": 7.26, "20 nm": 6.69}, "line": {"5 nm": 10.9, "10 nm": 8.49, "20 nm": 7.29}}, "(101), with the current at right angles to [010]": {"film": {"5 nm": 70.2, "10 nm": 58.4, "20 nm": 52.6}, "line": {"5 nm": 138.0, "10 nm": 91.7, "20 nm": 68.6}}, "(011), with the current along [01-1]": {"film": {"5 nm": 48.2, "10 nm": 36.8, "20 nm": 30.9}, "line": {"5 nm": 56.9, "10 nm": 40.8, "20 nm": 32.9}}, "(011), with the current at right angles to [01-1]": {"film": {"5 nm": 105.0, "10 nm": 77.2, "20 nm": 62.6}, "line": {"5 nm": 144.0, "10 nm": 95.8, "20 nm": 71.8}}, "(111), with the current along [1-10]": {"film": {"5 nm": 95.0, "10 nm": 70.5, "20 nm": 57.5}, "line": {"5 nm": 130.0, "10 nm": 87.1, "20 nm": 65.6}}, "(111), with the current at right angles to [1-10]": {"film": {"5 nm": 49.5, "10 nm": 37.9, "20 nm": 31.8}, "line": {"5 nm": 59.0, "10 nm": 42.4, "20 nm": 34.1}}}, "mean_resistivity_of_a_10_nm_line": {"range_across_methods_as_percent_of_their_mean": 9.6, "over_copper's_in_the_same_functional": {"r²SCAN": 6.53, "PBEsol": 6.61, "RPBE": 6.72}}, "mean_resistivity_of_a_5_nm_line": {"range_across_methods_as_percent_of_their_mean": 9.5, "over_copper's_in_the_same_functional": {"r²SCAN": 5.21, "PBEsol": 5.17, "RPBE": 5.28}}, "run_times": ["r²SCAN relaxation of the crystal, with a search for lower electronic states, in the DFT code (8 atoms): 502 s on 32 vCPUs (Intel Xeon).", "PBEsol relaxation of the crystal, with a search for lower electronic states, in the DFT code (8 atoms): 308 s on 32 vCPUs (AMD EPYC 9755).", "RPBE relaxation of the crystal, with a search for lower electronic states, in the DFT code (8 atoms): 192 s on 32 vCPUs (AMD EPYC).", "r²SCAN phonons and phonon-limited resistivity, in the DFT code (8 atoms): 2,008 s on one H100.", "phonons and phonon-limited resistivity in the DFT code, with no result as it passed its time limit, 2 runs: 43,204 s each on 32 vCPUs (AMD EPYC, Intel Xeon).", "PBEsol phonons and phonon-limited resistivity, in the DFT code (8 atoms): 1,726 s on one H100.", "RPBE phonons and phonon-limited resistivity, in the DFT code (8 atoms): 2,405 s on one H100."]}